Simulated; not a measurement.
{"title": "ClF₃ breaking its Cl–F bond, on bare ZrN(100)", "sort": "an etchant's dissociation", "process": "chemical etching, by neutral molecules or atoms in a vacuum, with no ions, light or solvent", "equation": "the surface + ClF₃(g) → Cl (on 1 Zr) + 3 F (each on 1 Zr)", "notation": "A star marks an atom that is bound to the rest of the solid, a dot a dangling bond, and (g) one molecule or atom in the gas.", "surface": "bare ZrN(100).", "molecules": ["ClF₃, chlorine trifluoride"], "series": [{"series": "A molecule breaks one of its bonds on a bare surface (the surface: bare ZrN(100))", "what_changes": "the etchant", "here": "ClF₃"}, {"series": "A molecule breaks one of its bonds on a bare surface (the etchant: ClF₃)", "what_changes": "the surface and its site", "here": "bare ZrN(100)"}], "method": {"slab": "The slab was cut from the bulk crystal, with 4 atomic layers. The lowest 2 are held at the bulk's places. For this record DFT relaxed all but the 52 held atoms of the slab's 104 (Zr₅₂N₅₂), in a periodic cell of 11.67 by 11.67 Å at 90° (1.36 nm²) that is 25 Å high.", "dft": "Plane-wave PAW DFT, with a cutoff of 570 eV (around which the plane waves fade out), a 3×3 mesh of k-points centred on Γ, Gaussian smearing of 0.2 eV and a dipole correction. Each gas is one molecule in a box, at the same cutoff. Structures were converged on r²SCAN+rVV10's own forces, to 0.03 eV/Å unless a doubt says otherwise, by our optimiser, in which a learned potential only chooses the next point. Each energy is then a single point with a search for lower electronic states, magnetic ones included. The values in rev-vdW-DF2 and RPBE are such single points on r²SCAN+rVV10's structures, and not those methods' own minima or saddles. RPBE has no dispersion term, so can put a state that dispersion binds, as it does a large adsorbed molecule, far too high.", "search": "Paths were searched with the potential PET-MAD (PET-MAD-S 1.6, learned from r²SCAN without spin), with D3(BJ) added. From 6 choices of reacting atoms it relaxed 80 poses with the bonds half made, tried to climb from 0 of them to saddles, and drove the bonds from 10 other starts, and found 10 paths, repeats included. The choices were of these sorts: with only F drawn to Zr; with F drawn to Zr and Cl to N; with F drawn to Zr and Cl to Zr. One of the lowest paths was then tried in DFT. A lower path, or another reaction altogether, may exist. Any barrier between the gas and the path's start wasn't searched for in DFT. Beside those counts, a second search from 20 new starts, with another learned potential, offered DFT no further path. The lowest product was sought from poses of the whole gas, and then by 828 relaxations in another learned potential, with the fragments set down at random sites or as in like cases' products. DFT relaxed 1 of the forms that those searches gave. The times that are listed leave out those searches' runs on the potentials.", "zero_point_terms": "They are harmonic, from the vibrations of 14 atoms at and around the reacting bonds, with all the others held.", "warnings": "The optimiser's points go through the program's interface for dynamics, which can warn of a trajectory's energy whenever the search jumps to an unrelated structure. A real change of electronic state at a given structure shows against its single point, and is then listed as a doubt."}, "known_errors": ["This sort of step hasn't been checked against measurements. Where 17 saddles from the same search were set against experiments, mostly for small molecules on silicon and metals, r²SCAN+rVV10's energy from the gas was off by 0.38 eV on average (70% of their mean size), and too low in 16. In a related check of 14 measured bonds of H, O, Cl and I atoms to metals, r²SCAN+rVV10 overbound by a mean 12% (28% in the four with a halogen), where RPBE erred by 5%.", "In a random 44 steps with a whole barrier, a harder search from another seed moved that by a mean 0.04 eV (3%), and lowered no highest saddle by over 0.05 eV, but in two it found only a barrier 0.3 or 0.5 eV (5 or 48%) higher. Of eight with a partial or stray path, it lowered one by 1.05 eV (75% of those barriers' mean). Of 11 with no barrier, it gave a saddle in one. ", "Energies are electronic ones, extrapolated to no smearing, with no zero-point, thermal or entropy terms and no spin–orbit coupling. They hold for this slab and coverage, and the slab's size wasn't varied for this case."], "doubts": ["Some of these results are doubtful; see the notes after them."], "reacting_bonds": {"mechanism_searched": "One Cl–F bond parts. The halves were drawn towards open atoms of the surface, but are free to end anywhere, or to part further.", "site_and_mechanism": "with F drawn to Zr and Cl to N", "bonds_to_break": ["F106–Cl105"], "pairs_that_the_search_drew_together": ["Zr79–F106", "N92–Cl105"]}, "outcome": "No barrier was found along this path. DFT followed it downhill to the reacted state. It starts 2.30 eV below the reactants apart, with the gas's nearest atom 3.6 Å from one of the surface's. The lowest product found with the same fragments as the path's end is another form of Cl (on 1 Zr) + 3 F (each on 1 Zr). A separate search gave no usable product with just one of the gas's bonds parted.", "values": [{"quantity": "barrier from the path's start to its end", "definition": "No saddle was found, in r²SCAN+rVV10. The other methods didn't test that.", "eV": {"r²SCAN+rVV10": 0.0}}, {"quantity": "reaction energy", "definition": "The energy of the path's end less that of the reactants apart. It's negative where the step releases energy. The product is the minimum in which this path ends, and may not be the lowest.", "eV": {"r²SCAN+rVV10": -16.43, "rev-vdW-DF2": -14.96, "RPBE": -14.45}, "agreement": "The slab's 2 methods with dispersion agree on the sign, and span 1.47 eV, or 9% of r²SCAN+rVV10's value. RPBE, without dispersion, has the same sign as r²SCAN+rVV10.", "zero_point_term_to_add_eV": {"r²SCAN+rVV10": -0.01}}, {"quantity": "reaction energy to the lowest product found", "definition": "The energy of splitting into the same fragments, to the lowest product of a separate search over sites and conformers, which a learned potential proposed and DFT relaxed. No path to that product was calculated. This case's series take this value. In it Cl105 is bonded to Zr81; F106 is bonded to Zr79; F107 is bonded to Zr85; F108 is bonded to Zr88.", "eV": {"r²SCAN+rVV10": -16.71, "rev-vdW-DF2": -15.25, "RPBE": -14.81}, "agreement": "The slab's 2 methods with dispersion agree on the sign, and span 1.46 eV, or 9% of r²SCAN+rVV10's value. RPBE, without dispersion, has the same sign as r²SCAN+rVV10."}], "states": {"about": "All of these are r²SCAN+rVV10's, unless a key names another method. An atom's number is its place in the cell, and a bonded neighbour is any atom within about 1.3 times the sum of the covalent radii, which at a saddle can be a mere contact. Energies count from the surface before the step, with any arriving gas far away. Where a molecule has no bound empty level, its LUMO is a state of its box. A d band's centre is taken from 10 eV below the Fermi level to 5 eV above. The dipole is the whole cell's, and is positive where its positive end is on top.", "in_order": [{"state": "the surface before the step", "is": "a minimum", "bonded_neighbours_Å": {"Zr79": "N66 2.17, N92 2.29, N104 2.29, N102 2.29, N101 2.29", "N92": "Zr80 2.29, Zr83 2.29, Zr84 2.29, Zr79 2.29, Zr58 2.34"}, "bader_charges_e": {"Zr79": 1.99, "N92": -1.93}, "work_function_eV": 2.3, "d_band_centres_from_the_fermi_level_eV": {"Zr79": 0.78}, "dipole_e_Å": 0.32}, {"state": "the arriving gas", "is": "a molecule of ClF₃", "lengths_Å": {"F106–Cl105": 1.71}, "bonded_neighbours_Å": {"Cl105": "F107 1.61, F106 1.71, F108 1.71", "F106": "Cl105 1.71"}, "bader_charges_e": {"Cl105": 1.31, "F106": -0.47}, "homo_lumo_gap_eV": {"r²SCAN+rVV10": 3.45}}, {"state": "the path's start", "is": "no minimum, but the point from which DFT's free relaxation began, as the potential's search placed it", "energy_eV": -2.3, "lengths_Å": {"F106–Cl105": 1.88, "Zr79–F106": 3.57, "N92–Cl105": 4.1}, "other_bonds_since_the_reactants": "Cl105–F107 parted"}, {"state": "the path's end", "is": "a minimum", "energy_eV": -16.43, "lengths_Å": {"F106–Cl105": 3.65, "Zr79–F106": 1.93, "N92–Cl105": 3.67}, "bonded_neighbours_Å": {"Zr79": "F106 1.93, N102 2.30, N101 2.31, N104 2.31, N92 2.31, N66 2.41", "N92": "Zr58 2.26, Zr79 2.31, Zr84 2.31, Zr80 2.32, Zr83 2.32", "Cl105": "Zr80 2.43", "F106": "Zr79 1.93"}, "bader_charges_e": {"Zr79": 2.34, "N92": -1.85, "Cl105": -0.7, "F106": -0.72, "sum over the atoms from the gas": -2.85}, "work_function_eV": 4.18, "dipole_e_Å": -1.11, "other_bonds_since_the_reactants": "Zr80–Cl105, Zr83–F107 and Zr84–F108 formed, and Cl105–F107 and Cl105–F108 parted"}]}, "structures": {"about": "Positions in Å of the reacting groups and the atoms that hold them, with the vacuum along +z. The minima and saddles are r²SCAN+rVV10's. The slab is periodic in its plane, so two bonded atoms may be printed a cell apart.", "the path's start": "Zr58 12.11 9.42 10.58; N66 9.88 8.98 10.66; Zr79 9.88 8.98 12.87; Zr80 11.67 11.67 12.81; Zr83 12.57 7.18 12.81; Zr84 14.36 9.87 12.81; N92 12.12 9.43 12.89; N101 7.63 8.53 12.91; N102 9.43 11.22 12.91; N104 10.32 6.73 12.91; Cl105 11.77 9.65 16.96; F106 10.04 9.13 16.44; F107 12.08 7.83 18.11; F108 13.41 10.21 17.38", "the path's end": "Zr58 12.12 9.42 10.59; N66 9.88 8.98 10.67; Zr79 9.86 8.98 13.08; Zr80 11.66 11.69 13.02; Zr83 12.57 7.17 13.07; Zr84 14.37 9.88 13.08; N92 12.12 9.43 12.84; N101 7.61 8.53 12.84; N102 9.42 11.22 12.83; N104 10.32 6.72 12.83; Cl105 11.58 11.98 15.43; F106 9.69 8.89 15.00; F107 12.61 7.02 15.00; F108 14.56 9.89 15.00"}, "notes_on_the_results": {"doubts": ["By the path's end, Cl105–F107 and Cl105–F108 parted too. The search didn't ask for that, and the energies include it.", "The program warned of the electronic state or energy of the path's start (density in vacuum)."]}, "run_times": ["search for the step's paths with the learned potential PET-MAD and D3(BJ) (108 atoms): 537 s on 16 vCPUs (AMD EPYC).", "starts for a second search with the learned potential PET-MAD and D3(BJ) (108 atoms): 241 s on 8 vCPUs (Intel Xeon).", "searches for saddles and their ends with a learned potential, and not DFT (108 atoms): 8 s on one shared H100.", "r²SCAN+rVV10 relaxation, with the learned potential PET-MAD choosing the steps, 2 runs (104 to 108 atoms): 201 to 392 s each on 16 vCPUs (AMD EPYC, AMD EPYC 9755).", "r²SCAN+rVV10 single point, with a search for lower electronic states, 4 runs (104 to 108 atoms): 1,305 to 3,292 s each on 16 vCPUs (AMD EPYC, Intel Xeon, Intel Xeon 6975P-C).", "r²SCAN+rVV10 relaxation of a molecule in the DFT code, with the learned potential PET-MAD choosing the steps (4 atoms): 16 s on 8 vCPUs (AMD EPYC).", "r²SCAN+rVV10 single point of a molecule in the DFT code, with a search for lower electronic states (4 atoms): 16 s on 8 vCPUs (AMD EPYC).", "r²SCAN+rVV10 search for saddles and their ends in the DFT code, with the learned potential PET-MAD choosing the steps (108 atoms): 1,390 s on 16 vCPUs (AMD EPYC).", "r²SCAN+rVV10 search for saddles and their ends in the DFT code, with the learned potential PET-MAD choosing the steps (108 atoms): 2,504 s on 32 vCPUs (AMD EPYC).", "r²SCAN+rVV10 single point, with a search for lower electronic states, 2 runs (108 atoms): 642 to 938 s each on 32 vCPUs (AMD EPYC 9755, Intel Xeon).", "rev-vdW-DF2 single point, with a search for lower electronic states, 3 runs (104 to 108 atoms): 482 to 672 s each on 16 vCPUs (AMD EPYC, Intel Xeon, Intel Xeon 6975P-C).", "RPBE single point, with a search for lower electronic states, 3 runs (104 to 108 atoms): 442 to 606 s each on 16 vCPUs (AMD EPYC, Intel Xeon 6975P-C).", "rev-vdW-DF2 single point of a molecule in the DFT code, with a search for lower electronic states (4 atoms): 15 s on 8 vCPUs (AMD EPYC).", "RPBE single point of a molecule in the DFT code, with a search for lower electronic states (4 atoms): 6 s on 8 vCPUs (AMD EPYC).", "r²SCAN+rVV10 force constants by finite differences in the DFT code, 2 runs (104 to 108 atoms): 3,748 to 7,507 s each on 16 vCPUs (Intel Xeon).", "r²SCAN+rVV10 force constants by finite differences in the DFT code (4 atoms): 137 s on 8 vCPUs (Intel Xeon)."]}